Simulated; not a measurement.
{"formula": "NaPbZnCl5", "space_group": "C2/c", "property": "orbital make-up of the electronic states", "method": {"name": "r²SCAN+rVV10, with Löwdin's projections of the states", "program": "our DFT code", "known_error": "In our tests on 61 crystals, our DFT code and VASP agreed within 0.05 eV on a centre and 1 point on a share nine times in ten, but another choice of orbitals often changes a share by 10 to 60% of itself, and typically moves a centre by 0.1 eV, or by 0.3 for an early metal's d and 0.7 for a metal's p."}, "notes": ["Our DFT code projects the states on free atoms' orbitals, made orthogonal by Löwdin's method, and our own script averages over energy, so counts and shares are approximate.", "A shell's centre is the mean energy of the middle 80% of its filled states, over all its element's atoms, and its marks are the means around their 10% and 90% points. Its count includes its share of the bonds, so a formally empty shell has one too.", "In our tests against measurement (in arXiv:1505.05245 and arXiv:2007.11150), r²SCAN put the d states of Zn and Cd 1.6 to 3.2 eV too high.", "Energies are from the valence-band top, and states are counted down to −17 eV. A shell may have gaps between its marks, so its centre is a mean and needn't be a level. Weight in a distant band can pull a mark far out, and the centre too.", "The shares of the highest filled and the lowest empty state are means over any states that are degenerate with them. Those within 0.3 eV can differ, since a flatter band nearby can outweigh that state.", "The rest of the states lies in shells that aren't named, such as most elements' outer s, or in no orbital, as between the atoms. Most metals' empty p shells aren't projected on, so their neighbours' counts and shares take in part of that weight.", "These states are calculated without spin–orbit coupling, which would split Pb 6p.", "The remaining notes are on the crystal's structure and ground state.", "Without spin–orbit coupling, the gap in r²SCAN+rVV10 of a halide of Tl or Pb is typically about 10% too narrow.", "With spin–orbit coupling a gap in r²SCAN+rVV10 is usually too narrow, so it needn't be nearer the real one than the gap without."], "values": {"filled_shells": {"Pb 6s": {"electrons_per_atom": 2.0, "centre_eV": -5.95, "lower_mark_eV": -7.0, "upper_mark_eV": -0.8}, "Pb 6p": {"electrons_per_atom": 1.2, "centre_eV": null, "lower_mark_eV": null, "upper_mark_eV": -1.2}, "Zn 3d": {"electrons_per_atom": 10.0, "centre_eV": -4.92, "lower_mark_eV": -5.1, "upper_mark_eV": -3.6}, "Cl 3p": {"electrons_per_atom": 5.6, "centre_eV": -1.33, "lower_mark_eV": -3.3, "upper_mark_eV": -0.3}}, "shares_within_0.3_eV_of_the_valence_band_top_percent": {"Cl 3p": 93, "Pb 6s": 4, "Zn 3d": 2, "the rest": 1}, "shares_within_0.3_eV_of_the_conduction_band_bottom_percent": {"Pb 6p": 85, "Cl 3p": 9, "the rest": 6}, "shares_of_the_highest_filled_state_percent": {"Cl 3p": 97, "Zn 3d": 2, "the rest": 1}, "shares_of_the_lowest_empty_state_percent": {"Pb 6p": 86, "Cl 3p": 8, "the rest": 5}}, "structure": {"cell": {"a": 8.557, "b": 11.563, "c": 8.947, "beta": 112.07}, "sites": [["Na", "4a", 0, 0, 0], ["Pb", "4e", 0, 0.3334, 0.25], ["Zn", "4e", 0, 0.6691, 0.25], ["Cl", "4e", 0, 0.1051, 0.25], ["Cl", "8f", 0.1348, 0.2166, 0.6288], ["Cl", "8f", 0.1687, 0.4393, 0.9573]], "relaxed_in": "r²SCAN+rVV10", "starting_structure": "a calculated one from the Alexandria database"}, "ground_state": {"method": "r²SCAN+rVV10", "program": "our DFT code", "energy_above_hull_meV_per_atom": 62, "magnetic_order": "none"}, "notes_on_the_results": {"notes": ["Part of Pb 6p lies far down, among the s bands, which pull its lower mark down to −13.8 eV, and can pull its centre too, which comes out at −3.67 eV, so neither is given as a value."]}, "run_times": {"this_property": ["Our DFT code, r²SCAN+rVV10 single point with density of states (16 atoms, 48 k-points, 567-point k-mesh for the density of states): 47 s on 16 vCPUs (Intel Xeon)."]}}